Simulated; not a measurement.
{"formula": "MgCo4P12O36", "space_group": "P1", "property": "Bader charges", "method": {"name": "r²SCAN+U (U = 2.3 eV on Co), with Bader's analysis of the density", "program": "our DFT code", "known_error": "In our tests on over 100 crystals, our DFT code's and VASP's mean charges of an element differed by 0.01 e in the median, and by about 0.3 e at most, in perchlorates, where our DFT code's match a calculation with all the electrons."}, "notes": ["Sites are numbered by element in the order of the structure's list, and are given only where an element's atoms differ by 0.05 e or more.", "A Bader charge is not an oxidation state: in a salt it's usually smaller, and in an alloy it also counts how the atoms share the space.", "Our own script averages the atoms' charges, and gives any maximum of the density on a bond between two like atoms of a non-metal or metalloid to those atoms.", "Electrons between the atoms, as in an electride, count as an atom's unless the density has a maximum there.", "The remaining notes are on the crystal's structure and ground state.", "r²SCAN+U can choose the wrong magnetic order, or give one to a crystal that really has none."], "caution": "The crystal's structure or ground state is in some doubt; see the notes after the results.", "values": {"mean_charges_e": {"Mg": 1.78, "Co": 1.75, "P": 3.88, "O": -1.54}, "charges_of_unlike_sites_e": {"Co1": 1.72, "Co2": 1.69, "Co3": 1.94, "Co4": 1.62, "O1": -1.6, "O2": -1.57, "O3": -1.57, "O4": -1.49, "O5": -1.48, "O6": -1.6, "O7": -1.6, "O8": -1.57, "O9": -1.5, "O10": -1.5, "O11": -1.6, "O12": -1.46, "O13": -1.52, "O14": -1.48, "O15": -1.6, "O16": -1.59, "O17": -1.47, "O18": -1.51, "O19": -1.6, "O20": -1.5, "O21": -1.5, "O22": -1.45, "O23": -1.47, "O24": -1.6, "O25": -1.6, "O26": -1.5, "O27": -1.46, "O28": -1.57, "O29": -1.6, "O30": -1.49, "O31": -1.52, "O32": -1.5, "O33": -1.59, "O34": -1.6, "O35": -1.56, "O36": -1.57}, "mean_basin_volumes_Å3": {"Mg": 4.7, "Co": 8.4, "P": 2.8, "O": 15.0}}, "structure": {"cell": {"a": 8.391, "b": 8.488, "c": 8.612, "alpha": 91.27, "beta": 90.38, "gamma": 90.24}, "sites": [["Mg", "1a", 0.0011, -0.0003, -0.0001], ["Co", "1a", 0.0228, 0.282, 0.7609], ["Co", "1a", 0.293, 0.7637, 0.9607], ["Co", "1a", 0.5223, 0.4915, 0.4658], ["Co", "1a", 0.7712, 0.9868, 0.2733], ["P", "1a", 0.1209, 0.8081, 0.2953], ["P", "1a", 0.184, 0.3157, 0.4297], ["P", "1a", 0.3352, 0.1471, 0.9246], ["P", "1a", 0.3536, 0.8283, 0.5591], ["P", "1a", 0.4478, 0.4394, 0.0644], ["P", "1a", 0.4648, 0.1205, 0.421], ["P", "1a", 0.6212, 0.949, 0.9188], ["P", "1a", 0.6844, 0.4563, 0.8052], ["P", "1a", 0.8295, 0.6178, 0.2932], ["P", "1a", 0.856, 0.9353, 0.6642], ["P", "1a", 0.9454, 0.3163, 0.1763], ["P", "1a", 0.9661, 0.6546, 0.8093], ["O", "1a", 0.0044, 0.67, 0.3499], ["O", "1a", 0.0204, 0.9404, 0.2324], ["O", "1a", 0.0352, 0.7609, 0.9361], ["O", "1a", 0.0608, 0.5162, 0.7605], ["O", "1a", 0.0566, 0.2626, 0.5354], ["O", "1a", 0.1058, 0.3601, 0.2682], ["O", "1a", 0.1935, 0.8585, 0.4592], ["O", "1a", 0.2446, 0.0093, 0.9884], ["O", "1a", 0.2475, 0.7491, 0.1908], ["O", "1a", 0.2566, 0.2295, 0.7942], ["O", "1a", 0.2885, 0.1688, 0.3723], ["O", "1a", 0.2908, 0.4479, 0.4819], ["O", "1a", 0.3037, 0.7992, 0.7208], ["O", "1a", 0.336, 0.5383, 0.9747], ["O", "1a", 0.3741, 0.2643, 0.0652], ["O", "1a", 0.432, 1.0015, 0.558], ["O", "1a", 0.4626, 0.7181, 0.4743], ["O", "1a", 0.4951, 0.4766, 0.2269], ["O", "1a", 0.5092, 0.0938, 0.8752], ["O", "1a", 0.5233, 0.8163, 0.9721], ["O", "1a", 0.5381, 0.0356, 0.2867], ["O", "1a", 0.5491, 0.2627, 0.4882], ["O", "1a", 0.5605, 0.5117, 0.6949], ["O", "1a", 0.6068, 0.4114, 0.9657], ["O", "1a", 0.6913, 0.9089, 0.7516], ["O", "1a", 0.7486, 0.7525, 0.2207], ["O", "1a", 0.7503, 0.5391, 0.427], ["O", "1a", 0.7573, 0.0029, 0.0213], ["O", "1a", 0.7924, 0.6046, 0.8619], ["O", "1a", 0.7912, 0.3241, 0.7575], ["O", "1a", 0.8219, 0.9754, 0.5028], ["O", "1a", 0.8372, 0.2148, 0.2654], ["O", "1a", 0.8717, 0.4882, 0.1598], ["O", "1a", 0.9296, 0.762, 0.6638], ["O", "1a", 0.9617, 0.0397, 0.7657], ["O", "1a", 0.9953, 0.2524, 0.0191]], "relaxed_in": "r²SCAN+U (U = 2.3 eV on Co)", "starting_structure": "a calculated one from the Materials Project"}, "ground_state": {"method": "r²SCAN+U", "program": "our DFT code", "energy_above_hull_meV_per_atom": 23, "magnetic_order": "ferromagnetic", "kind_of_order_is_decided_in_this_method": false}, "notes_on_the_results": {"notes": ["The remaining notes are on the crystal's structure and ground state.", "The magnetic order is undecided, since the lowest states are too close to rank with confidence.", "The ground state's Fermi level lies less than 0.1 eV above a gap of about 0.5 eV, with 2 electrons between them for every 53 atoms, and less than 0.1 eV below a gap of about 0.6 eV, with 1 hole between them for every 53 atoms.", "The crystal comes out as a metal with its U, which suits insulators: a U favours moments, and an order of charges or orbitals that would open a gap can be missed."]}, "run_times": {"this_property": ["Our DFT code, r²SCAN+U single point with Bader charges (53 atoms, 144 k-points, spin-polarised): 24 min on 16 vCPUs (AMD EPYC)."]}}